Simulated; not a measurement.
{"formula": "Zr3Zn3O", "space_group": "Fd-3m", "property": "phonon-limited electrical resistivity", "method": {"name": "An attempt at harmonic phonons and their coupling to each spin's electrons by linear response in PBEsol, without spin–orbit coupling", "program": "dft", "known_error": "It leaves out magnons and disorder of the spins, and in our tests it gave 0.24 to 0.79 times the measured resistivities of seven magnets that are ordered at 300 K, and Fe's current a polarisation of 21%, against 77% measured in a film (arXiv:2412.20531)."}, "notes": ["It's in PBEsol since we don't run r²SCAN's linear response on magnets."], "caution": "The crystal's structure or ground state is in some doubt; see the notes after the results.", "values": {"resistivity_300K_microohm_cm": null}, "structure": {"origin_choice": 2, "cell": {"a": 12.08}, "sites": [["Zr", "48f", 0.4379, 0.125, 0.125], ["Zn", "16c", 0, 0, 0], ["Zn", "32e", 0.206, 0.206, 0.206], ["O", "16d", 0.5, 0.5, 0.5]], "relaxed_in": "r²SCAN", "starting_structure": "a calculated one from the Alexandria database"}, "ground_state": {"method": "r²SCAN", "program": "dft", "energy_above_hull_meV_per_atom": 14, "magnetic_order": "ferromagnetic", "kind_of_order_is_decided_in_this_method": false}, "notes_on_the_results": {"notes": ["No value is given. PBEsol loses its moments, so the response would be of another state than the ground state's. Either state may be the real one.", "The remaining notes are on the crystal's structure and ground state.", "DFT often gives a metal weak moments that the real one lacks, so this one's may not be real."]}, "run_times": {"this_property": ["PBEsol single point, 2 runs (28 atoms): 17 s (6×6×6 k-mesh) and 31 s (3×3×3 k-mesh, spin-polarised) on 4 vCPUs.", "PBEsol single point (28 atoms, 6×6×6 k-mesh, spin-polarised): 14 s on 16 vCPUs (AMD EPYC).", "PBEsol relaxation (28 atoms, 5×5×5 k-mesh, 5 steps): 13 s on 16 vCPUs (AMD EPYC).", "Together these used 10 vCPU-minutes."]}}